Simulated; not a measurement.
{"formula": "Cs2SnP2Se6", "space_group": "P2_1/c", "property": "orbital make-up of the electronic states", "method": {"name": "r²SCAN+rVV10, with Löwdin's projections of the states", "program": "our DFT code", "known_error": "In our tests on 61 crystals, our DFT code and VASP agreed within 0.05 eV on a centre and 1 point on a share nine times in ten, but another choice of orbitals often changes a share by 10 to 60% of itself, and typically moves a centre by 0.1 eV, or by 0.3 for an early metal's d and 0.7 for a metal's p."}, "notes": ["Our DFT code projects the states on free atoms' orbitals, made orthogonal by Löwdin's method, and our own script averages over energy, so counts and shares are approximate.", "A shell's centre is the mean energy of the middle 80% of its filled states, over all its element's atoms, and its marks are the means around their 10% and 90% points. Its count includes its share of the bonds, so a formally empty shell has one too.", "Energies are from the valence-band top, and states are counted down to −17 eV. A shell may have gaps between its marks, so its centre is a mean and needn't be a level. Weight in a distant band can pull a mark far out, and the centre too.", "The shares of the highest filled and the lowest empty state are means over any states that are degenerate with them. Those within 0.3 eV can differ, since a flatter band nearby can outweigh that state.", "The rest of the states lies in shells that aren't named, such as most elements' outer s, or in no orbital, as between the atoms. At the lowest empty state it is so large that the named shells are a poor description. Most metals' empty p shells aren't projected on, so their neighbours' counts and shares take in part of that weight.", "The empty d shell of Cs isn't projected on, so the other atoms' shares take in part of that weight.", "These states are calculated without spin–orbit coupling, which would split Cs 5p, Se 4p and Sn 5p.", "The remaining notes are on the crystal's structure and ground state.", "The gap in r²SCAN+rVV10 is typically 20 to 30% too narrow, by our tests."], "structure": {"cell": {"a": 10.08, "b": 12.77, "c": 11.274, "beta": 94.26}, "sites": [["Cs", "4e", 0.1093, 0.1628, 0.1012], ["Cs", "4e", 0.3426, 0.6549, 0.8418], ["Sn", "4e", 0.2871, 0.0254, 0.7242], ["P", "4e", 0.0165, 0.0408, 0.4125], ["P", "4e", 0.4684, 0.5797, 0.4648], ["Se", "4e", -0.0038, 0.582, 0.7743], ["Se", "4e", 0.1532, 0.65, 0.1138], ["Se", "4e", 0.2073, 0.1163, 0.4279], ["Se", "4e", 0.2484, 0.564, 0.4421], ["Se", "4e", 0.4621, 0.1976, 0.91], ["Se", "4e", 0.4559, 0.0946, 0.2106]], "relaxed_in": "r²SCAN+rVV10", "starting_structure": "a measured one from the Crystallography Open Database"}, "values": {"filled_shells": {"Cs 5p": {"electrons_per_atom": 6.0, "centre_eV": -7.92, "lower_mark_eV": -8.1, "upper_mark_eV": -7.7}, "Sn 5s": {"electrons_per_atom": 1.9, "centre_eV": -5.15, "lower_mark_eV": -7.7, "upper_mark_eV": -0.2}, "Sn 5p": {"electrons_per_atom": 1.8, "centre_eV": null, "lower_mark_eV": null, "upper_mark_eV": -0.9}, "P 3p": {"electrons_per_atom": 3.0, "centre_eV": null, "lower_mark_eV": null, "upper_mark_eV": -2.8}, "Se 4p": {"electrons_per_atom": 4.6, "centre_eV": -2.02, "lower_mark_eV": -5.7, "upper_mark_eV": -0.5}}, "shares_within_0.3_eV_of_the_valence_band_top_percent": {"Se 4p": 76, "Sn 5s": 14, "Sn 5p": 3, "P 3p": 2, "the rest": 5}, "shares_within_0.3_eV_of_the_conduction_band_bottom_percent": {"Se 4p": 43, "Sn 5p": 12, "P 3p": 10, "Sn 5s": 1, "the rest": 34}, "shares_of_the_highest_filled_state_percent": {"Se 4p": 76, "Sn 5s": 14, "Sn 5p": 4, "P 3p": 1, "the rest": 4}, "shares_of_the_lowest_empty_state_percent": {"Se 4p": 50, "P 3p": 6, "Sn 5p": 1, "the rest": 44}}, "ground_state": {"method": "r²SCAN+rVV10", "program": "our DFT code", "energy_above_hull_meV_per_atom": 0, "magnetic_order": "none"}, "notes_on_the_results": {"notes": ["Part of Sn 5p lies far down, among the s bands, which pull its lower mark down to −11.0 eV, and can pull its centre too, which comes out at −2.99 eV, so neither is given as a value.", "Part of P 3p lies far down, among the s bands, which pull its lower mark down to −12.9 eV, and can pull its centre too, which comes out at −6.37 eV, so neither is given as a value.", "The highest energy at which Cs 5p holds most of the states is −7.62 eV, with no empty range between that and the next filled states."]}, "run_times": {"this_property": ["Our DFT code, r²SCAN+rVV10 single point with density of states (44 atoms, 3×3×3 k-mesh, 150-point k-mesh for the density of states): 8.0 min on 16 vCPUs (Intel Xeon)."]}}